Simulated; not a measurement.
{"formula": "YMg3Ru", "space_group": "P2_1/m", "property": "plasma frequency and Fermi velocity", "method": {"name": "r²SCAN", "program": "The DFT code and BoltzTraP2 26.3.1", "known_error": "In our tests on 28 metals, its plasma frequencies missed the measured ones by 13% in the median and were mostly too high, most of all in the magnets Fe and FeSn, at 1.7 and 2.6 times the measured."}, "notes": ["BoltzTraP2 interpolated the bands from 1992 irreducible k-points. The sums over the Fermi surface are at 300 K, without spin–orbit coupling. The plasma frequency is Drude's, unscreened. All electrons are taken to have one mean free path λ, which isn't calculated. Correlations that make electrons heavier are left out."], "values": {"plasma_frequency_eV": 3.28, "rms_fermi_velocity_1e5_m_per_s": 3.94, "resistivity_times_mean_free_path_1e-16_ohm_m2": 19.5, "lowest_plasma_frequency_eV": 2.92, "highest_plasma_frequency_eV": 3.63, "resistivity_times_mean_free_path_along_best_axis_1e-16_ohm_m2": 16.5, "resistivity_times_mean_free_path_along_worst_axis_1e-16_ohm_m2": 23.9}, "structure": {"cell": {"a": 5.265, "b": 5.914, "c": 7.302, "beta": 105.08}, "sites": [["Y", "2e", 0.1057, 0.25, 0.4143], ["Mg", "2e", 0.0047, 0.25, 0.8843], ["Mg", "4f", 0.4877, 0.5032, 0.7904], ["Ru", "2e", 0.6563, 0.25, 0.5328]], "relaxed_in": "r²SCAN", "starting_structure": "a calculated one from the Alexandria database"}, "ground_state": {"method": "r²SCAN", "program": "dft", "energy_above_hull_meV_per_atom": 39, "magnetic_order": "none"}, "notes_on_the_results": {"notes": ["The plasma frequency is 3.63 eV at 3° from the normal to the ab plane, 3.26 along b and 2.92 at 3° from a, with a root mean square of 3.28. On their own k-mesh, these sums have 0.58 states per eV and atom at the Fermi level.", "The resistivity times λ is 16.5 × 10⁻¹⁶ Ω m² at 3° from the normal to the ab plane, 19.5 along b and 23.9 at 3° from a, with a harmonic mean of 19.5."]}, "run_times": {"this_property": ["r²SCAN single point with band energies, 8 runs (10 atoms, 200 k-points): from 10 s (bands at 105 k-points) to 24 s (bands at 996 k-points) on 16 vCPUs (AMD EPYC), summing to 2.2 min.", "BoltzTraP2, band interpolation and Boltzmann transport, 4 runs (10 atoms, 6 bands): from 3 s (105 irreducible k-points) to 18 s (1,992 irreducible k-points) on 4 vCPUs (AMD EPYC), summing to 29 s.", "Together these used 37 vCPU-minutes."]}}